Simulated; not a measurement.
{"formula": "Y3PdAl3Ge2", "space_group": "P-62m", "property": "optical response and colour of a metal", "method": {"name": "r²SCAN", "program": "dft", "known_error": "In our tests on 21 metals, its reflectance near 633 nm missed the measured one by 4 percentage points in the median, but by 19 to 28 in copper, TiN and AuAl₂, and in an earlier test by 38 in VN."}, "notes": ["The spectrum is that of independent particles, without local fields or spin–orbit coupling. The free electrons' damping isn't calculated, but taken as 0.1 eV. The transitions between bands are smeared by 0.1 eV, and their lifetimes, which would smooth peaks and dips, are left out.", "A reflectance is a flat surface's at normal incidence, and the colour is that of its mirror reflection in daylight. They and ε are means over polarisations. The film is free-standing and has that mean ε, and the sunlight is AM1.5G. The sphere is far smaller than the wavelength, and a value for a range is a mean over photon energy. The dip is the lowest clear local minimum from 390 to 750 nm, and its place is only rough.", "The lowest plasmon is taken as the first energy at which ε₁ rises through zero with an ε₂ under 2, or under 5 if that zero is sharp. The strongest peak of energy loss can lie far higher. Over 8 eV ε₁ often grazes zero, so the plasmon can be many eV wide, and another zero could have counted. Its energy hasn't been tested against measurement."], "values": {"unscreened_plasma_energy_of_free_electrons_eV": 3.08, "least_unscreened_plasma_energy_over_polarisations_eV": 2.66, "polarisation_of_plasmon_and_onset": "across c", "lowest_plasmon_eV": 15.01, "interband_onset_eV": null, "reflectance_percent": {"450 nm": 53, "550 nm": 48, "633 nm": 51, "650 nm": 51}, "permittivity_at_633_nm": {"ε1": 6.2, "ε2": 21}, "dip_in_reflectance": {"wavelength_nm": 530, "reflectance_percent": 47}, "interband_ε2": {"0.5 eV": 38, "0.75 eV": 11, "1 eV": 13, "1.25 eV": 23, "1.5 eV": 23, "2 eV": 21, "3 eV": 19, "5 eV": 8.3}, "colour_CIELAB": {"L*": 76, "a*": 5, "b*": -3, "C*": 6}, "sunlight_absorbed_by_an_opaque_piece_percent": 48, "daylight_through_a_10_nm_film_percent": 23, "width_of_hyperbolic_range_eV": 0.0, "absorption_of_a_small_sphere_in_water_um2_per_um3": {"400 to 700 nm": 11, "700 to 1350 nm": 4.2}, "mean_interband_ε2_from_800_to_2500_nm": 18}, "structure": {"cell": {"a": 6.967, "c": 4.248}, "sites": [["Y", "3f", 0.4146, 0, 0], ["Pd", "1a", 0, 0, 0], ["Al", "3g", 0.7683, 0, 0.5], ["Ge", "2d", "1/3", "2/3", 0.5]], "relaxed_in": "r²SCAN", "starting_structure": "a calculated one from the Open Quantum Materials Database"}, "ground_state": {"method": "r²SCAN", "program": "dft", "energy_above_hull_meV_per_atom": 0, "magnetic_order": "none"}, "notes_on_the_results": {"notes": ["The free electrons' plasma energy is 3.08 eV (3.3 across c and 2.7 along c). The plasmon is given for light polarised across c, where the crystal conducts best. That polarisation's ε₁ first rises through zero at 0.87 eV, but with an ε₂ of 13 that is too damped to count as a plasmon. The lowest zero that is sharp, or has little loss, is the plasmon at 15.01 eV.", "Up to 8 eV, the mean ε₂ of the transitions between bands has local peaks of 25 at 1.6 eV and 23 at 2.8 eV. For light polarised across c, the ε₂ of the transitions between bands is already over 1 at 0.3 eV, the lowest energy that is looked at, so no onset is given. A clear window, in which it stays under 1 just above the plasmon, is looked for only where the plasmon lies under 5 eV.", "At 633 nm, depending on the polarisation, it reflects 49% across c and 57% along c, a contrast of 8 points.", "The absorption of a small sphere of it in water has no strong, clear peak between 0.5 and 5 eV, but rises to 64 μm² per μm³ by 5 eV. The sphere's plasmon needs ε₁ near −3.5 and a small ε₂.", "From 2.78 eV to 3.78 eV, ε₁ is negative for one polarisation and positive for another, and that is the widest of several such stretches. But to count as hyperbolic it has to be larger in size than ε₂ in both, and no such range is 0.05 eV wide. Within that stretch it comes nearest at 2.96 eV, where ε is −5.9 + 22i across c and 4.4 + 16i along c."]}, "run_times": {"this_property": ["r²SCAN single point with independent-particle optics (9 atoms, 490 k-points, 118 bands, k·p interpolation between the k-points): 76 s on 4 vCPUs (AMD EPYC)."]}}